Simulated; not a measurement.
{"formula": "SrLa2Al2O7", "space_group": "I4/mmm", "property": "elastic stiffness", "method": {"name": "r²SCAN, from the stresses under strains of about 1% with the atoms relaxed, at 0 K", "program": "dft", "known_error": "In our tests of r²SCAN on semiconductors and insulators without moments, the bulk modulus was typically 6% from the measured one (167 crystals), and the shear modulus 4%, mostly too high (57)."}, "notes": ["The constants are the independent ones, in Voigt's notation, with x along a and y in the plane of a and b.", "The first three moduli are a polycrystal's, as Hill's means of Reuss's and Voigt's bounds, and they give the sound speeds and the Debye temperature. The hydrostatic bulk modulus is a single crystal's, in the limit of zero pressure. The minimum conductivity is Cahill's estimate of what vibrations alone would carry in the same solid fully disordered, at high temperature, and isn't the crystal's.", "An elastically stable crystal can still have unstable vibrations.", "The remaining notes are on the crystal's structure and ground state.", "The gap in r²SCAN is typically 20 to 30% too narrow, by our tests."], "values": {"bulk_modulus_GPa": 177, "shear_modulus_GPa": 97.4, "young_modulus_GPa": 247, "poisson_ratio": 0.27, "elastically_stable": true, "elastic_constants_GPa": {"C11": 292, "C12": 120, "C13": 136, "C33": 230, "C44": 118, "C66": 138}, "density_g_per_cm3": 6.09, "hydrostatic_bulk_modulus_GPa": 176, "bulk_modulus_bounds_GPa": [176, 177], "shear_modulus_bounds_GPa": [92.0, 103], "universal_anisotropy_index": 0.59, "bulk_over_shear_modulus": 1.81, "young_moduli_along_x_y_z_GPa": [204, 204, 140], "linear_compressibilities_along_x_y_z_per_TPa": [1.63, 1.63, 2.42], "longitudinal_sound_speed_km_per_s": 7.09, "transverse_sound_speed_km_per_s": 4.0, "mean_sound_speed_km_per_s": 4.45, "debye_temperature_K": 577, "minimum_lattice_thermal_conductivity_W_per_m_K": 1.6}, "measured": ["Measured: Debye temperature 586 K (polycrystal, 88.1% dense, from elastic constants, ultrasonic sound velocities).", "Measured: Poisson's ratio 0.203.", "Measured: bulk modulus 137 GPa.", "Measured: mean speed of sound 4.623 km/s (polycrystal, 88.1% dense, ultrasonic).", "Measured: shear modulus 100 GPa.", "Measured: shear modulus 100 GPa (polycrystal, 88.1% dense, ultrasonic)."], "structure": {"cell": {"a": 3.751, "c": 20.582}, "sites": [["Sr", "2a", 0, 0, 0], ["La", "4e", 0, 0, 0.1801], ["Al", "4e", 0, 0, 0.4107], ["O", "2b", 0, 0, 0.5], ["O", "4e", 0, 0, 0.2992], ["O", "8g", 0, 0.5, 0.099]], "relaxed_in": "r²SCAN", "starting_structure": "a calculated one from the Materials Project"}, "ground_state": {"method": "r²SCAN", "program": "dft", "energy_above_hull_meV_per_atom": 8, "magnetic_order": "none"}, "run_times": {"this_property": ["r²SCAN relaxation in a fixed cell for the elastic constants, 4 runs (12 atoms, 128 k-points): from 30 s (5 steps) to 38 s (4 steps) on 4 vCPUs (Intel Xeon), summing to 2.2 min."]}}